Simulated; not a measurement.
{"formula": "CrFe2Ni", "space_group": "I-4m2", "property": "orbital make-up of the electronic states", "method": {"name": "r²SCAN, with Löwdin's projections of the states", "program": "our DFT code", "known_error": "In our tests on 61 crystals, our DFT code and VASP agreed within 0.05 eV on a centre and 1 point on a share nine times in ten, but another choice of orbitals often changes a share by 10 to 60% of itself, and typically moves a centre by 0.1 eV, or by 0.3 for an early metal's d and 0.7 for a metal's p."}, "notes": ["Our DFT code projects the states on free atoms' orbitals, made orthogonal by Löwdin's method, and our own script averages over energy, so counts and shares are approximate.", "A shell's centre is the mean energy of the middle 80% of its filled states, over all its element's atoms, and its marks are the means around their 10% and 90% points. Its count includes its share of the bonds, so a formally empty shell has one too.", "Energies are from the Fermi level, and states are counted down to −12 eV, or −17 for Cr 3d. A shell may have gaps between its marks, so its centre is a mean and needn't be a level. Weight in a distant band can pull a mark far out, and the centre too.", "Densities of states are of both spins, and are converged to about 5%, except beside narrow peaks and in dips. Those at the Fermi level are averaged over about 0.1 eV, so beside a steep edge they take in its tail.", "The rest of the states lies in shells that aren't named, such as most elements' outer s, or in no orbital, as between the atoms. Most metals' empty p shells aren't projected on, so their neighbours' counts and shares take in part of that weight.", "The remaining notes are on the crystal's structure and ground state.", "r²SCAN puts the magnetic metals Cr, Fe and Co too low in energy beside many of their compounds, so one that has been made can seem unstable, most of all where that element is among its competing phases.", "r²SCAN can give a metal moments that are too large, or that the real one lacks, and can choose the wrong order."], "caution": "The crystal's structure or ground state is in some doubt; see the notes after the results.", "values": {"filled_shells": {"Cr 3d": {"electrons_per_atom": 5.1, "centre_eV": -2.81, "lower_mark_eV": -4.8, "upper_mark_eV": -0.8}, "Fe 3d": {"electrons_per_atom": 6.7, "centre_eV": -3.19, "lower_mark_eV": -5.0, "upper_mark_eV": -1.0}, "Ni 3d": {"electrons_per_atom": 8.8, "centre_eV": -2.46, "lower_mark_eV": -4.2, "upper_mark_eV": -1.2}}, "states_at_the_fermi_level_per_eV_per_atom": 0.66, "mean_states_per_eV_per_atom_in_ranges_from_the_fermi_level": {"−1.5 to 0 eV": 0.9, "−0.3 to 0 eV": 0.64, "0 to 0.3 eV": 1.01, "0 to 1.5 eV": 1.12}, "shares_at_the_fermi_level_percent": {"Fe 3d": 51, "Cr 3d": 23, "Ni 3d": 13, "the rest": 13}, "states_at_the_fermi_level_per_eV_per_atom_of_its_element": {"Cr 3d": 0.61, "Fe 3d": 0.67, "Ni 3d": 0.35}}, "structure": {"cell": {"a": 3.555, "c": 7.41}, "sites": [["Cr", "2a", 0, 0, 0], ["Fe", "2b", 0, 0, 0.5], ["Fe", "2c", 0, 0.5, 0.25], ["Ni", "2d", 0, 0.5, 0.75]], "relaxed_in": "r²SCAN", "starting_structure": "a calculated one from the Alexandria database"}, "ground_state": {"method": "r²SCAN", "program": "our DFT code", "energy_above_hull_meV_per_atom": 141, "magnetic_order": "ferrimagnetic"}, "notes_on_the_results": {"notes": ["Within 1.5 eV of the Fermi level the density of states, per eV and atom and averaged over about 0.1 eV, is highest (1.83) at the upper end of that range. Within 1.5 eV of the Fermi level it is lowest (0.40) at −0.50 eV.", "The remaining notes are on the crystal's structure and ground state.", "Another structure of this formula, one from Alexandria in space group I4/mmm, lies 51 meV per atom below the crystal."]}, "run_times": {"this_property": ["Our DFT code, r²SCAN single point with density of states (4 atoms, 11×11×11 k-mesh, 20×20×20 k-mesh for the density of states, spin-polarised): 32 s on 16 vCPUs (AMD EPYC)."]}}